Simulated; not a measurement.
{"formula": "NaCuCdF6", "space_group": "P-31c", "property": "magnetic ground state among collinear orders", "method": {"name": "r²SCAN", "program": "dft", "known_error": "On insulators without a U in our tests, it told rightly whether a magnet has a net moment or is an antiferromagnet in 124 of 135, missed measured ordered moments by 0.4 μB on average, and gave an order to 9 of 22 that really have none. Its competing phases and elements may have used any of our builds. Put on one zero, their energies agreed within 0.13 meV per atom in nine of ten, but about one magnetic run in fifty ended in another state."}, "notes": ["The moments are spins alone, and a site's is that within a sphere whose radius is about 0.4 of its atom's shortest bond."], "caution": "Some of these results are doubtful; see the notes after them.", "structure": {"cell": {"a": 5.497, "c": 9.121}, "sites": [["Na", "2b", 0, 0, 0], ["Cu", "2c", "1/3", "2/3", 0.25], ["Cd", "2d", "2/3", "1/3", 0.25], ["F", "12i", 0.0465, 0.3808, 0.1346]], "relaxed_in": "r²SCAN", "starting_structure": "a calculated one from the Alexandria database"}, "values": {"magnetic_order": "ferromagnetic", "kind_of_order_is_decided_in_this_method": false, "net_moment_μB_per_formula_unit": 2.0, "magnetisation_T": 0.2, "site_moments_μB": {"Cu": 1.22, "F": 0.13}, "list_of_orders": [{"order": "parallel spins", "energy_meV_per_magnetic_atom": 0}, {"order": "spins opposed in none of the Cu–Cu pairs at 5.50 Å and half at 5.56 Å", "energy_meV_per_magnetic_atom": 0.3}, {"order": "spins opposed in 2/3 of the Cu–Cu pairs at 5.50 Å and 1/3 at 5.56 Å", "energy_meV_per_magnetic_atom": 0.5}, {"order": "spins opposed in none of the Cu–Cu pairs at 5.50 Å and all at 5.56 Å", "energy_meV_per_magnetic_atom": 0.6}]}, "ground_state": {"method": "r²SCAN", "program": "dft", "energy_above_hull_meV_per_atom": 16}, "notes_on_the_results": {"notes": ["By their coarse meshes of k-points, the list's energies can be several meV off.", "The lowest orders that were compared lie within 1 meV per magnetic atom of each other, so in this method the crystal would order only below about 10 K, if at all, unless other pairs of spins couple more strongly.", "The magnetic order is undecided, since the lowest states are too close to rank with confidence. One of them has opposed spins and no net moment, and the values are for another.", "This is the lowest state found from seven collinear starts. The list's distances and energies, per Cu, are from rougher runs with fewer k-points, on the structure relaxed from parallel spins. With the full k-points, and relaxed only where that promised a gain, the best other state lies 0.3 meV per Cu higher. The list leaves out further states, from +0.6 up.", "Without a U, the gap in r²SCAN of a compound with moments on an open d shell can be several times too narrow."]}}